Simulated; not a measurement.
{"formula": "Na2CuSbS3", "space_group": "P2_1/c", "property": "spin–orbit splittings at the band edges", "method": {"name": "r²SCAN with spin–orbit coupling", "program": "dft", "known_error": "In our tests on 11 semiconductors with no atom heavier than tellurium, r²SCAN's split-off energies were typically 5% under the measured ones (in Carrier and Wei, arXiv:cond-mat/0403409), while its gaps are usually too narrow, and its spin splittings have had only one test against measurement (Sakano et al., arXiv:1205.3005)."}, "notes": ["The bands, and so the gap, were made self-consistent with spin–orbit coupling, with no atom moved.", "The crystal has an inversion, which with time reversal keeps every level twofold, so no band's spins are split.", "Coordinates of k are in the reciprocal axes of the conventional cell.", "The remaining notes are on the crystal's structure and ground state.", "r²SCAN puts Cu's and Ag's filled d levels too high, so such a compound's gap is typically 0.6 to 1.1 eV too narrow, and can close."], "structure": {"cell": {"a": 5.852, "b": 16.945, "c": 7.035, "beta": 117.46}, "sites": [["Na", "4e", 0.0718, 0.1145, 0.1179], ["Na", "4e", 0.3446, 0.0392, 0.6926], ["Cu", "4e", 0.3934, 0.2154, 0.9064], ["Sb", "4e", 0.2442, 0.6731, 0.0184], ["S", "4e", 0.1591, 0.5557, 0.8048], ["S", "4e", 0.2078, 0.1979, 0.5476], ["S", "4e", 0.4169, 0.6125, 0.3719]], "relaxed_in": "r²SCAN", "starting_structure": "a calculated one from the Materials Project"}, "values": {"r²SCAN_gap_without_the_coupling_eV": 1.53, "r²SCAN_gap_with_the_coupling_eV": 1.51, "valence_top_at": "zone-boundary point k = (0.5, 0.5, −0.5)", "conduction_bottom_at": "zone-boundary point k = (0.5, 0, 0)", "valence_spin_splitting_meV": 0, "valence_spin_splitting_coefficient_α_eV_Å": 0, "conduction_spin_splitting_meV": 0, "conduction_spin_splitting_coefficient_α_eV_Å": 0}, "measured": ["Measured: band gap 1.8 eV (monoclinic Na2CuSbS3 type, powder, diffuse reflectance spectroscopy)."], "ground_state": {"method": "r²SCAN", "program": "dft", "energy_above_hull_meV_per_atom": 0, "magnetic_order": "none"}, "notes_on_the_results": {"notes": ["Without the coupling, neither edge is a threefold level that lies clear of the other bands, so no split-off energy is given."]}, "run_times": {"this_property": ["r²SCAN+SOC single point with band energies (28 atoms, 16 k-points, with a search for the band edges over many further k-points): 36 s on 16 vCPUs (AMD EPYC)."]}}